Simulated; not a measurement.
{"formula": "Mg2CdZn2Se5", "space_group": "Imm2", "property": "phonon spectrum", "method": {"name": "harmonic phonons by finite displacements in r²SCAN+rVV10", "program": "The DFT code for the forces and phonopy 4.13 for the dynamical matrices, with our own scripts for the force constants, their interpolation and the sums", "known_error": "In our tests of r²SCAN on insulators without moments, the highest optical frequency at Γ, without any longitudinal shift, was typically 1.3% from the measured one (91 crystals) and the entropy at 298 K 1.2% (62), with nine in ten within about 6 and 4%, but one soft polar mode was 30% too low. Those tests had phonopy's usual interpolation, and not this one, which hasn't been tested against measurement. It's least sure for the softest sound waves, which it can make too stiff or too soft, and so for the displacements, above all in layers, chains or molecules."}, "notes": ["The force constants are from frozen waves at 5 distinct wavevectors, on a superlattice that is at least 8 Å across. One 10.5 Å across wasn't run, since it might have passed our limits on one calculation's memory, time or number of runs.", "The LO–TO splitting is from Born charges and ε∞ found by perturbation theory with r²SCAN.", "The optical frequencies at Γ are without the shift of the longitudinal modes.", "On a superlattice under 10 Å across the displacements may be off by 5% or more, since it has few of the long waves on which they rest.", "The sums over the modes are given whether or not the crystal survives to each temperature, and leave out anharmonicity and thermal expansion.", "An instability between the calculated wavevectors could be missed, as could a weak one to a uniform strain.", "The Debye temperature is that of a Debye spectrum with the same mean frequency, and can lie far from the usual one, which rests on the sound waves.", "Wavevectors q are in the reciprocal axes of the conventional cell. After ≡ comes the shortest equivalent one.", "The remaining notes are on the crystal's structure and ground state.", "The gap in r²SCAN+rVV10 is typically 20 to 30% too narrow, by our tests."], "values": {"has_imaginary_modes": false, "highest_frequency_cm-1": 327, "optical_frequencies_at_gamma_cm-1": [44, 46, 62, 64, 74, 74, 82, 96, 120, 123, 171, 177, 179, 181, 187, 195, 197, 200, 201, 214, 219, 277, 280, 283, 291, 298, 312], "highest_longitudinal_frequency_at_gamma_cm-1": 327, "frequencies_at_zone_boundary_cm-1": {"q = (0, 0, 1) ≡ (0, 1, 0)": [22, 28, 36, 42, 51, 60, 64, 68, 74, 76, 93, 96, 149, 159, 177, 184, 186, 189, 195, 197, 200, 206, 210, 231, 277, 280, 283, 297, 309, 327], "q = (0, 1/2, 1/2)": [38, 45, 48, 49, 51, 59, 62, 63, 65, 66, 113, 114, 131, 156, 167, 178, 188, 194, 195, 196, 208, 210, 213, 222, 282, 282, 282, 284, 317, 322], "q = (1/2, 0, 1/2)": [45, 46, 52, 66, 67, 77, 82, 84, 94, 96, 142, 159, 160, 165, 172, 179, 188, 195, 197, 197, 199, 200, 208, 215, 278, 280, 285, 289, 300, 302], "q = (1/2, 1/2, 0)": [50, 53, 59, 62, 72, 74, 80, 80, 92, 94, 137, 140, 150, 168, 181, 182, 188, 196, 197, 199, 202, 203, 211, 212, 276, 276, 289, 291, 308, 309]}, "dispersion_cm-1": {"(ζ, 0, 0)": {"ζ = 0": [0, 0, 0, 44, 46, 62, 64, 74, 74, 82, 96, 120, 123, 171, 179, 181, 184, 187, 195, 200, 201, 213, 214, 219, 277, 280, 291, 298, 311, 312], "ζ = 1/2*": [49, 53, 59, 61, 72, 77, 78, 81, 92, 94, 137, 141, 147, 173, 175, 186, 187, 196, 197, 200, 200, 203, 211, 212, 276, 276, 289, 291, 308, 309], "ζ = 1": [22, 28, 36, 42, 51, 60, 64, 68, 74, 76, 93, 96, 149, 159, 177, 184, 186, 189, 195, 197, 200, 206, 210, 231, 277, 280, 283, 297, 309, 327]}, "(0, ζ, 0)": {"ζ = 0": [0, 0, 0, 44, 46, 62, 64, 74, 74, 82, 96, 120, 124, 171, 177, 179, 181, 194, 195, 197, 200, 203, 214, 232, 277, 280, 283, 298, 306, 327], "ζ = 1/2*": [13, 21, 35, 36, 49, 55, 63, 69, 74, 87, 94, 102, 139, 166, 177, 182, 183, 192, 195, 197, 200, 205, 212, 232, 277, 280, 283, 297, 308, 327], "ζ = 1": [22, 28, 36, 42, 51, 60, 64, 68, 74, 76, 93, 96, 149, 159, 177, 184, 186, 189, 195, 197, 200, 206, 210, 231, 277, 280, 283, 297, 309, 327]}, "(0, 0, ζ)": {"ζ = 0": [0, 0, 0, 44, 46, 62, 64, 74, 75, 82, 96, 120, 123, 171, 177, 179, 181, 187, 195, 197, 201, 213, 219, 221, 280, 280, 283, 291, 312, 325], "ζ = 1/2*": [38, 46, 47, 48, 51, 58, 62, 63, 65, 67, 111, 121, 125, 160, 164, 178, 189, 194, 195, 196, 208, 209, 213, 222, 282, 282, 282, 285, 317, 322], "ζ = 1": [22, 28, 36, 42, 51, 60, 64, 68, 74, 76, 93, 96, 149, 159, 177, 184, 186, 189, 195, 197, 200, 206, 210, 231, 277, 280, 283, 297, 309, 327]}}, "density_of_states": {"bin_width_cm-1": 20, "percent_of_modes": [0, 3, 11, 12, 8, 2, 3, 5, 6, 16, 13, 1, 0, 5, 8, 6, 0]}, "mean_frequency_cm-1": 164, "mean_frequency_by_element_cm-1": {"Mg": 255, "Cd": 103, "Zn": 143, "Se": 148}, "debye_temperature_of_the_mean_frequency_K": 315, "widest_gap_cm-1": 40, "branch_groups": [{"branches": 24, "range_cm-1": [0, 232], "kinetic_energy_percent": {"Se": 58, "Zn": 25, "Cd": 12}}, {"branches": 6, "range_cm-1": [272, 327], "kinetic_energy_percent": {"Mg": 81, "Se": 18}}], "zero_point_energy_meV_per_atom": 30.5, "vibrational_free_energy_meV_per_atom": {"50 K": 30, "100 K": 25, "200 K": 3, "298 K": -29, "600 K": -171, "1000 K": -418}, "vibrational_entropy_J_per_K_mol_atoms": {"50 K": 5.3, "100 K": 13.6, "200 K": 26.9, "298 K": 36.0, "600 K": 52.8, "1000 K": 65.4}, "isochoric_heat_capacity_J_per_K_mol_atoms": {"50 K": 8.3, "100 K": 15.9, "200 K": 21.8, "298 K": 23.4, "600 K": 24.5, "1000 K": 24.8}, "isochoric_specific_heat_at_298_K_J_per_g_K": 0.341, "mean_on_site_force_constant_N_per_m": {"Mg": 103, "Cd": 95, "Zn": 96, "Se": 125}, "rms_displacement_along_one_axis_at_298_K_Å": {"Mg": 0.123, "Cd": 0.134, "Zn": 0.124, "Se": 0.112}, "rms_displacement_along_one_axis_at_0_K_Å": {"Mg": 0.06, "Cd": 0.046, "Zn": 0.05, "Se": 0.045}, "rms_displacement_by_axis_at_298_K_Å": {"Mg": {"a": 0.122, "b": 0.123, "c": 0.124}, "Cd": {"a": 0.136, "b": 0.135, "c": 0.132}, "Zn": {"a": 0.124, "b": 0.12, "c": 0.128}, "Se": {"a": 0.112, "b": 0.11, "c": 0.114}}}, "structure": {"cell": {"a": 4.116, "b": 20.595, "c": 5.891}, "sites": [["Mg", "4d", 0, 0.2003, 0], ["Cd", "2a", 0, 0, 0.0048], ["Zn", "4d", 0, 0.4004, 0.0013], ["Se", "2b", 0, 0.5, 0.2265], ["Se", "4d", 0, 0.1029, 0.2705], ["Se", "4d", 0, 0.3035, 0.2442]], "relaxed_in": "r²SCAN+rVV10", "starting_structure": "a calculated one, made by putting other elements into a structure from the Materials Project or the Crystallography Open Database and relaxing it with the learned potential PET-OMat"}, "ground_state": {"method": "r²SCAN+rVV10", "program": "dft", "energy_above_hull_meV_per_atom": 21, "magnetic_order": "none"}, "notes_on_the_results": {"notes": ["For the interpolation, each force constant, apart from the dipoles' part, which is summed by Ewald's method, is shared among its pair's periodic images, with weights that fall as the seventh power of their distance, and the shares are then adjusted to meet Born and Huang's conditions of rotational invariance and zero stress. That leaves the modes at the superlattice's own wavevectors as they were calculated.", "The zone's boundary is listed only where a wave doubles the cell. The softest mode there has 47% of its kinetic energy on Se, 32% on Cd and 19% on Zn, and moves the atoms mostly along a.", "The dispersion's lines are in the reciprocal axes of the conventional cell, and run from Γ up to the wave that doubles the primitive cell. A point with * is interpolated, which is least sure for the lowest branches, and can make a real mode imaginary, or an imaginary one real. At ζ = 0 the longitudinal modes have their shift for that direction. On a superlattice under 10 Å across, a low mode with * can be off by half or more, as one was in our test of HfVGe."]}, "run_times": {"this_property": ["r²SCAN+rVV10 single point (10 atoms, 120 k-points): 33 s on 4 vCPUs (AMD EPYC).", "r²SCAN+rVV10 single point, 81 runs: from 11 s (10 atoms, 120 k-points) to 34 s (20 atoms, 60 k-points) on 16 vCPUs (AMD EPYC), summing to 30 min.", "r²SCAN DFPT permittivity and Born charges with their ground state (10 atoms, 64 k-points, 432-point k-mesh for the density and further k-points of its own for the field's response): 2.0 min on 4 vCPUs (AMD EPYC 9R45).", "phonopy, phonon spectrum and thermal properties from given force constants (10 atoms): 3 s on 4 vCPUs (Intel Xeon).", "phonopy, phonon spectrum and thermal properties from given force constants (10 atoms): 13 s on 1 vCPU (Intel Xeon).", "phonopy, phonon density of states from given force constants (10 atoms): 5 s on 1 vCPU (Intel Xeon).", "phonopy, phonon dispersion from given force constants (10 atoms): 1 s on 1 vCPU (Intel Xeon).", "Together these used 8.0 vCPU-hours."]}}